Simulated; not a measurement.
{"formula": "ScAuGe", "space_group": "P-62m", "property": "relaxed structure and formation energy", "method": {"name": "r²SCAN", "program": "our DFT code", "known_error": "On alloys and other crystals with few anions or none in our tests, it missed measured formation enthalpies by 0.05 eV per atom and volumes by 1.5% on average. Its competing phases and elements may have used any of our builds. Put on one zero, their energies agreed within 0.13 meV per atom in nine of ten, but about one magnetic run in fifty ended in another state."}, "notes": ["A learned potential took the relaxation's first steps, and DFT finished it. No distortion of lower symmetry was looked for, except any that an order of spins or orbitals brings, so the crystal may be unstable against one.", "The values with spin–orbit coupling rest on a further run, with no atom moved. All the others leave it out. In our tests on six compounds, our DFT code and VASP differed by 0.01 eV per atom on average in the coupling's effect on the formation energy.", "The hull is built from a list of measured and predicted phases of these elements, in the same method. Most of those were relaxed by a learned potential and then loosely by DFT, which in a few left the potential's cell as it was.", "In our tests the cohesive energies of 22 transition metals missed by 0.4 eV per atom on average, and a compound carries its elements' errors in proportion.", "The states at the Fermi level are averaged over about 0.1 eV.", "A label such as Ge1 counts that element's sites, in the structure's order.", "The formation energy is relative to hcp Sc (ferromagnetic in r²SCAN, unlike the real metal; the moments lower that metal by about 40 meV per Sc atom), fcc Au and diamond Ge."], "structure": {"cell": {"a": 6.903, "c": 3.977}, "sites": [["Sc", "3f", 0.4109, 0, 0], ["Au", "3g", 0.7341, 0, 0.5], ["Ge", "1a", 0, 0, 0], ["Ge", "2d", "1/3", "2/3", 0.5]], "relaxed_in": "r²SCAN", "before_relaxation": {"source": "a calculated one from the Open Quantum Materials Database", "space_group": "P-62m", "cell": {"a": 6.959, "c": 3.993}, "sites": [["Sc", "3f", 0.4132, 0, 0], ["Au", "3g", 0.7363, 0, 0.5], ["Ge", "1a", 0, 0, 0], ["Ge", "2d", "1/3", "2/3", 0.5]]}}, "values": {"formation_energy_eV_per_atom": -0.769, "energy_above_hull_meV_per_atom": 17, "cohesive_energy_eV_per_atom": 4.55, "band_gap_eV": 0.0, "states_at_fermi_level_per_eV_per_atom": 0.17, "unenhanced_sommerfeld_coefficient_mJ_per_K2_per_mol_of_atoms": 0.39, "density_g_per_cm3": 9.55, "volume_Å3_per_atom": 18.23, "magnetic_order": "none", "formation_energy_with_spin_orbit_eV_per_atom": -0.786, "band_gap_with_spin_orbit_eV": 0.0, "states_at_fermi_level_with_spin_orbit_per_eV_per_atom": 0.17, "dimensions_of_bonding": 3, "is_polar": false, "nearest_neighbours_Å": {"Au–Ge": 2.57, "Sc–Ge": 2.84}, "neighbours": {"Sc": "5 Ge (1 at 2.84 and 4 at 2.88 Å), 6 Au (2 at 2.99 and 4 at 3.19 Å) and 4 Sc at 3.61 Å", "Au": "4 Ge (2 at 2.57 and 2 at 2.71 Å), 6 Sc (2 at 2.99 and 4 at 3.19 Å) and 2 Au at 3.18 Å [distorted cuboctahedron]", "Ge1": "6 Au at 2.71 Å and 3 Sc at 2.84 Å", "Ge2": "3 Au at 2.57 Å and 6 Sc at 2.88 Å"}, "shortest_distances_of_other_pairs_Å": {"Ge–Ge": 3.98}, "lowest_mixture_of_other_formulas": [{"formula": "ScAu2", "space_group": "I4/mmm", "share_of_atoms": 0.5, "formation_energy_eV_per_atom": -0.874, "structure_is_from": "the Materials Project"}, {"formula": "ScGe", "space_group": "Cmcm", "share_of_atoms": 0.333, "formation_energy_eV_per_atom": -0.895, "structure_is_from": "the Materials Project"}, {"formula": "Ge", "share_of_atoms": 0.167}], "energy_above_that_mixture_meV_per_atom": -34}, "measured": ["Measured on ScGeAu (P63mc): volume 18.34 Å³/atom (diffraction)."], "notes_on_the_results": {"notes": ["The crystal lies 17 meV per atom above another structure of this formula, a measured one (COD 1510169) in space group P6_3mc. That structure has a formation energy of −0.786 eV per atom and 18.6 Å³ per atom, and is listed with 6 atoms in its primitive cell. On its own mesh of k-points, that structure's gap is zero in r²SCAN.", "The relaxed crystal is itself among the listed phases, one built by analogy with a form of ScAgGe.", "No lower state came from starting with parallel spins.", "It has no gap, as the valence and conduction bands overlap, by at least 0.30 eV.", "With spin–orbit coupling it has no gap, as the valence and conduction bands overlap by at least 0.25 eV. Without it there is none, as they overlap by at least 0.30 eV. The two overlaps come from different k-points, so a change in them needn't all be the coupling's."]}, "run_times": {"relaxation_and_ground_state": ["Our DFT code, r²SCAN single point, 5 runs (9 atoms): from 6 s (225 k-points, light settings) to 18 s (96 k-points, spin-polarised) on 4 vCPUs, summing to 64 s.", "Our DFT code, r²SCAN relaxation (9 atoms, 270 k-points, 5 steps): 32 s on 4 vCPUs (Intel Xeon).", "Our DFT code, r²SCAN single point with band energies, 2 runs (9 atoms, 360 k-points): 29 s (bands at 144 k-points) and 29 s (bands at 391 k-points) on 16 vCPUs (Intel Xeon).", "Our DFT code, r²SCAN single point with band energies, 2 runs (9 atoms, 360 k-points): 24 s (bands at 25 k-points) and 44 s (bands at 42 k-points) on 4 vCPUs (Intel Xeon).", "Our DFT code, r²SCAN single point with density of states (9 atoms, 200 k-points, 1,600-point k-mesh for the density of states): 28 s on 4 vCPUs (Intel Xeon).", "Our DFT code, r²SCAN+SOC single point with density of states (9 atoms, 200 k-points, 1,600-point k-mesh for the density of states): 20 s on 16 vCPUs (AMD EPYC).", "Our DFT code, r²SCAN+SOC single point with band energies (9 atoms, 200 k-points, bands at 11 k-points): 11 s on 16 vCPUs (AMD EPYC).", "Together these used 37 vCPU-minutes."]}}